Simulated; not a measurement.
{"formula": "BaNd2In2O7", "space_group": "P4_2/mnm", "property": "lattice thermal conductivity", "of": {"temperature_K": 600}, "method": {"name": "the phonons' Boltzmann equation with three-phonon, four-phonon and isotope scattering, and wave-like tunnelling between branches, on forces from r²SCAN", "program": "Our DFT code, phono3py 4.13 and FourPhonon 1.3, with our own scripts for the force constants", "known_error": "In our tests near 300 K, some in PBEsol, crystals that were too anharmonic for this method or had imaginary modes came out at 0.3 to 4 times the measured value."}, "notes": ["The crystal is taken as perfectly ordered, and any mixing of its elements on one kind of site, as in a solid solution, would usually lower the conductivity, and greatly if their masses differ widely.", "Wavevectors q are in the reciprocal axes of the conventional cell.", "Our tests of these vibrations against measurement had no crystal with a partly filled 4f shell in the core.", "The remaining notes are on the crystal's structure and ground state.", "Nd is calculated as trivalent, with its 4f electrons held in the core, so their moment and levels are left out. Its PAW file is pslibrary's, regenerated with an added f projector that was set by agreement with VASP.", "The gap in r²SCAN is usually too narrow, but the 4f levels that are left out, above all Pr's and Tb's, can really lie inside a wide gap, and make the real one narrower still."], "caution": "Some of these results are doubtful; see the notes after them.", "values": {"conductivity_W_per_m_K": null}, "structure": {"cell": {"a": 5.913, "c": 20.53}, "sites": [["Ba", "4f", 0.2402, 0.2402, 0], ["Nd", "8j", 0.2219, 0.2219, 0.1852], ["In", "8j", 0.2411, 0.2411, 0.397], ["O", "4e", 0, 0, 0.0916], ["O", "4e", 0, 0, 0.3641], ["O", "4g", 0.2971, 0.7029, 0], ["O", "8h", 0, 0.5, 0.1169], ["O", "8j", 0.3194, 0.3194, 0.2887]], "relaxed_in": "r²SCAN", "starting_structure": "a calculated one from the Materials Project"}, "ground_state": {"method": "r²SCAN", "program": "our DFT code", "energy_above_hull_meV_per_atom": 0, "magnetic_order_without_4f_moments": "none"}, "notes_on_the_results": {"notes": ["The conductivity isn't settled, since at 600 K the calculated widths of its phonons are on average 8.2% of their frequencies, and we trust this perturbation theory only up to 8%. The fitted force constants give no imaginary phonon.", "The solution itself came to 1.75 W/(m K), as a mean over directions. That and the figures below may be far off, and count as no values. In our tests, crystals that were too anharmonic mostly came out at 0.4 to 0.9 times their measured conductivities, but CuI at 4 times. The force constants were fitted to the forces in 30 randomly displaced supercells, with Born charges found by perturbation theory in our DFT code with r²SCAN.", "By direction, the solution came to 1.80 W/(m K) in the plane of a and b, and 1.64 along c.", "The heat capacity is 2.64 MJ/(m³ K). In displacements as large as classical thermal motion's, the cubic forces are 23% of the harmonic ones. The strongest bonds set that figure, which says little of a loosely held atom. Over all the modes, most of which carry little heat, the phonons' widths are on average 8.2% of their frequencies. Four-phonon collisions make 11% of the scattering of those that carry the heat.", "Half of the heat is carried by phonons below 44 cm⁻¹, and nine tenths below 212, in a spectrum that reaches 679. Half is carried by free paths of over 16 nm, in modes that hold 0.47% of the heat capacity. Half is carried by phonons that are faster than 2.6 km/s, and half by those that live longer than 6.1 ps. These medians follow whichever modes still carry the heat, so more scattering can raise them.", "By frequency, in steps of 50 cm⁻¹ from zero, the shares of the heat are 60, 20, 5, 4, 3, 2, 1, 1 and 1%, with 5% above 450. By branch, counted from the lowest at each wavevector, the first 6 carry 19, 27, 11, 5, 3 and 6%, and the other 138 together 29%.", "These are the 8 modes with the largest shares of the heat on this mesh of 75 wavevectors, each with its number of equivalent wavevectors, its frequency, speed and lifetime, and their joint share: branch 2 at q = (1/5, 0, 0), ×4, 33 cm⁻¹, 2.8 km/s, 15 ps, 8.0%; branch 3 at q = (0, 0, 1/3), ×2, 29 cm⁻¹, 5.3 km/s, 19 ps, 6.3%; branch 2 at q = (1/5, 0, 1/3), ×8, 36 cm⁻¹, 2.6 km/s, 8.4 ps, 6.3%; branch 1 at q = (1/5, 0, 1/3), ×8, 34 cm⁻¹, 2.5 km/s, 8.5 ps, 6.1%; branch 2 at q = (0, 0, 1/3), ×2, 16 cm⁻¹, 2.9 km/s, 48 ps, 4.9%; branch 1 at q = (0, 0, 1/3), ×2, 16 cm⁻¹, 2.9 km/s, 48 ps, 4.9%; branch 1 at q = (1/5, 0, 0), ×4, 32 cm⁻¹, 2.6 km/s, 9.5 ps, 4.6%; branch 2 at q = (1/5, 1/5, 1/3), ×8, 47 cm⁻¹, 2.5 km/s, 6.3 ps, 3.6%. The modes nearest Γ also stand for the longer waves that the mesh misses, so their shares, and those of the lowest frequencies, depend on the mesh.", "It would be 8% higher without four-phonon scattering, 1% higher with one isotope of each element, and the same by relaxation times, which treat every collision as resisting the flow. Tunnelling between modes gives 39% of it, or 0.69 W/(m K), which is left out of the shares of the heat above. Our own correction for the longest sound waves, which phono3py's mesh samples poorly, gives 7% of the conductivity. In grains of 100 nm, whose walls scatter every phonon, it is 1.54 W/(m K), or 88% as much. That includes 0.69 W/(m K) of tunnelling, which was calculated again with the walls' scattering added to the modes' widths. Of the heat in those grains, tunnelling aside, half is carried below 48 cm⁻¹ and nine tenths below 252, and the lowest three branches carry 49%. With tunnelling, the conductivity within such a grain is 1.64 W/(m K) along a, 1.64 along b and 1.33 along c. Tunnelling isn't calculated again for the mean values without four-phonon scattering and with one isotope of each element, but is held at 0.69 W/(m K).", "By the fitted force constants, the lowest optical mode at Γ is 44 cm⁻¹, moving the atoms mostly perpendicular to c, with 59% of its kinetic energy on Nd, 26% on In and 14% on O; and the lowest mode of the waves that double the cell, at Z, is 23 cm⁻¹, moving the atoms mostly perpendicular to c, with 39% of its kinetic energy on Nd, 29% on In, 18% on Ba and 14% on O. Under 40 cm⁻¹ the fit can be off by tens of cm⁻¹, and can hide a weak instability. A mode can be low because its atoms are heavy, so these shares needn't show which atom is held most loosely.", "At 600 K its phonons are strongly damped. Heat then also shifts their frequencies, which is left out, and can change the value by a third or more. The 4f levels of Nd, which scatter phonons and hold heat in a real crystal, are left out.", "A separate calculation of its harmonic spectrum, by frozen waves, found no imaginary mode at its own wavevectors."]}, "run_times": {"this_property": ["Drawing of randomly displaced supercells: 4 s on 4 vCPUs (AMD EPYC).", "Our DFT code, r²SCAN single point, 34 runs: from 16 s (240 atoms, 1 k-point) to 83 s (240 atoms, 2 k-points) on 16 vCPUs, summing to 21 min.", "Our DFT code, r²SCAN DFPT permittivity and Born charges with their ground state (48 atoms, 16 k-points, 36-point k-mesh for the field's response in a reduced basis): 13 min on 16 vCPUs (AMD EPYC).", "phono3py and FourPhonon, phonon Boltzmann transport with three-phonon scattering and randomly sampled four-phonon processes, after a fit of force constants to given forces (48 atoms, 75 three-phonon q-points): 6.5 min on 16 vCPUs (Intel Xeon).", "Together these used 11 vCPU-hours."]}}